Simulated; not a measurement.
{"formula": "Sm2CuO4", "space_group": "I4/mmm", "property": "electric field gradients and quadrupole couplings", "method": {"name": "r²SCAN+U (U = 3 eV on Cu)", "program": "our DFT code", "known_error": "In our tests on 74 crystals, none a known magnet or with a U, 83 quadrupole couplings lay typically 10% from the measured ones, but small ones can be far off, and in four salts with nearly degenerate d orbitals Fe's Mössbauer splittings were mostly 1.6 to 3 times too large."}, "notes": ["The gradients are for atoms at rest. Vzz is the tensor's principal value of largest size. A coupling is the size of eQVzz/h, for the isotope's tabulated quadrupole moment Q (Stone, IAEA, INDC(NDS)-0833, 2021). A site's number counts its element's sites in the structure's order.", "The gradients are those of the magnetic state, whose order, uneven filling of the orbitals or slight distortion can give a site a gradient or an asymmetry that the structure's symmetry forbids. Where it makes a site's atoms differ, the largest is given. An NQR line leaves out the hyperfine field of that order, which would split it.", "Any hyperfine field from the 4f moments of Sm is left out.", "The remaining notes are on the crystal's structure and ground state.", "Sm is calculated as trivalent, with its 4f electrons held in the core, so their moment and levels are left out. Its PAW file is pslibrary's, regenerated with an added f projector that was set by agreement with VASP.", "Sm's empty 4f level may really lie below the conduction band, and narrow the gap.", "In our tests on ten oxides and oxychlorides of divalent Cu, the gap in r²SCAN with a U missed measured ones by 0.4 eV on average, and was from 1.0 too narrow to 0.4 too wide.", "r²SCAN+U can choose the wrong magnetic order, or give one to a crystal that really has none."], "caution": "The crystal's structure or ground state is in some doubt; see the notes after the results.", "values": {"sites": {"Sm": {"Vzz_1e21_V_per_m2": null}, "Cu": {"Vzz_1e21_V_per_m2": -5.25, "asymmetry": 0.0, "Vzz_axis": "along c", "isotope": "63Cu", "quadrupole_coupling_size_MHz": 27.9, "highest_NQR_line_MHz": 14.0}, "O1": {"Vzz_1e21_V_per_m2": 11.2, "asymmetry": 0.22, "isotope": "17O", "quadrupole_coupling_size_MHz": 6.93, "highest_NQR_line_MHz": 2.06}, "O2": {"Vzz_1e21_V_per_m2": 0.88, "asymmetry": 0.0, "isotope": "17O", "quadrupole_coupling_size_MHz": 0.546, "highest_NQR_line_MHz": 0.164}}}, "structure": {"cell": {"a": 3.914, "c": 11.982}, "sites": [["Sm", "4e", 0, 0, 0.3504], ["Cu", "2a", 0, 0, 0], ["O", "4c", 0, 0.5, 0], ["O", "4d", 0, 0.5, 0.25]], "relaxed_in": "r²SCAN+U (U = 3 eV on Cu)", "starting_structure": "a calculated one from the Materials Project"}, "ground_state": {"method": "r²SCAN+U", "program": "our DFT code", "energy_above_hull_meV_per_atom": 0, "magnetic_order_without_4f_moments": "antiferromagnetic"}, "notes_on_the_results": {"notes": ["In 10²¹ V/m², Vzz comes out as +2.56 (asymmetry 0.00) at Sm. That isn't given as a value, since the 4f electrons are frozen as a round shell, which leaves out their own gradient.", "By Löwdin's projections, Cu's d orbitals hold 9.34 electrons, and dxy + dx²−y² − (dxz + dyz)/2 − dz² is −0.52, with z along the axis of Vzz. These counts move charge from anions to cations, so they compare only between sites with like neighbours, and to about 0.03 electron. A positive imbalance makes Vzz more positive, but uneven p orbitals, which aren't counted, often outweigh it.", "The remaining notes are on the crystal's structure and ground state.", "The electrons with a U may settle in several states, and this is the lowest that a search found in this cell."]}, "run_times": {"this_property": ["Our DFT code, r²SCAN+U single point with electric field gradients (14 atoms, 200 k-points, spin-polarised): 12 s on 16 vCPUs (AMD EPYC).", "Our DFT code, r²SCAN+U single point (14 atoms, 200 k-points, spin-polarised): 18 s on 16 vCPUs (AMD EPYC).", "Together these used 8.0 vCPU-minutes."]}}